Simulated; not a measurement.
{"formula": "Tl4Y3NpS8", "space_group": "R-3m", "property": "Bader charges", "method": {"name": "r²SCAN+rVV10, with Bader's analysis of the density", "program": "our DFT code", "known_error": "In our tests on over 100 crystals, our DFT code's and VASP's mean charges of an element differed by 0.01 e in the median, and by about 0.3 e at most, in perchlorates, where our DFT code's match a calculation with all the electrons."}, "notes": ["A Bader charge is not an oxidation state: in a salt it's usually smaller, and in an alloy it also counts how the atoms share the space.", "Our own script averages the atoms' charges, and gives any maximum of the density on a bond between two like atoms of a non-metal or metalloid to those atoms.", "The values leave out spin–orbit coupling.", "The remaining notes are on the crystal's structure and ground state.", "A partly filled 5f shell has several states in r²SCAN, and a calculation can end in one that is up to 0.1 eV per atom above the lowest, with another gap and another ranking of the magnetic orders.", "The ground state's moments on neptunium are the spins alone, without the orbital moments that spin–orbit coupling brings. The real moments on neptunium, and their order, may be quite different, or they may vanish.", "r²SCAN puts the filled 5f levels of neptunium too high and the empty ones too low, so the real gap may be much wider than r²SCAN's.", "With spin–orbit coupling a gap in r²SCAN+rVV10 is usually too narrow, so it needn't be nearer the real one than the gap without.", "r²SCAN+rVV10 can choose the wrong magnetic order, or give one to a crystal that really has none."], "caution": "The crystal's structure or ground state is in some doubt; see the notes after the results.", "structure": {"cell": {"a": 8.053, "c": 22.311}, "sites": [["Tl", "3a", 0, 0, 0], ["Tl", "9e", 0.5, 0, 0], ["Y", "9d", 0.5, 0, 0.5], ["Np", "3b", 0, 0, 0.5], ["S", "6c", 0, 0, 0.2332], ["S", "18h", 0.164, 0.836, 0.0996]], "relaxed_in": "r²SCAN+rVV10", "starting_structure": "a calculated one from the Alexandria database"}, "values": {"mean_charges_e": {"Tl": 0.61, "Y": 2.01, "Np": 1.88, "S": -1.29}, "mean_basin_volumes_Å3": {"Tl": 29.6, "Y": 14.6, "Np": 20.7, "S": 29.3}}, "ground_state": {"method": "r²SCAN+rVV10", "program": "our DFT code", "energy_above_hull_meV_per_atom": 4, "magnetic_order": "antiferromagnetic"}, "notes_on_the_results": {"notes": ["The remaining notes are on the crystal's structure and ground state.", "The ground state's band edges weren't searched for again with spin–orbit coupling, so its gap with that may be too wide."]}, "run_times": {"this_property": ["Our DFT code, r²SCAN+rVV10 single point with Bader charges (32 atoms, 64 k-points, spin-polarised): 2.1 min on 16 vCPUs (Intel Xeon)."]}}